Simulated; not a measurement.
{"series": "A free film of polar orthorhombic (Pca2₁) HfO2 with (101) faces, 8 layers of cations thick, in a 1×2 cell, at its crystal's own lattice, with n × (OH⁻ added on the polarisation's positive face and H⁺ added on its negative one) in the cell", "what_changes": "the number n", "about": "These values are gathered from the members' own records, and the series may have further members that aren't given here. A pair of members is compared in the methods that have both. The methods disagree on it if two put it in opposite orders, each by more than any stated margin, and it's otherwise too close to tell if one is within that margin. Signs are counted likewise. A percentage is null where the mean size is within the margin. Agreement between methods doesn't show that they're right.", "quantities": [{"quantity": "the film's energy over the compound's usual crystal, against free H2O at 0 K, in meV per cation", "methods_and_checks": ["Single points, in VASP unless another code is named, on r²SCAN+rVV10 structures that the learned potential PET-MAD searched, at 0 K with static nuclei. One-shot HSE06 is HSE06's energy and levels on r²SCAN+rVV10's orbitals, without self-consistency. It hasn't been checked against measurements. A search with twice the effort, from another seed, found a lower form, by over 0.02 J/m², in 3 of 34 films with an ending or moved ions that keep their phase. The largest gain was 0.09 J/m², or 8% of their mean surface energy. The records give the forms so found, but a film with no such start may have missed as much."], "members": [{"member": "n = 1", "note": "Its faces have over 11 μC/cm² of uncancelled charge. The bare film that its change counts from is only metastable, 0.27 J/m² over one that has left the phase, in r²SCAN+rVV10.", "r²SCAN+rVV10": 590.0, "r²SCAN": 536.0, "PBEsol": 505.7, "LDA": 552.0, "one-shot HSE06": 508.5}, {"member": "n = 3", "note": "Its faces have over 11 μC/cm² of uncancelled charge. The bare film that its change counts from is only metastable, 0.27 J/m² over one that has left the phase, in r²SCAN+rVV10.", "r²SCAN+rVV10": 444.2, "r²SCAN": 406.1, "PBEsol": 378.3, "LDA": 401.3, "one-shot HSE06": 400.9}], "agreement": {"margin": 3.0, "all methods": {"on_each_member's_sign": {"agree": 2, "disagree": 0}, "on_each_pair's_order": {"agree": 1, "disagree": 0}}, "r²SCAN against r²SCAN+rVV10": {"on_each_member's_sign": {"agree": 2, "disagree": 0}, "on_each_pair's_order": {"agree": 1, "disagree": 0}, "mean_difference": -46.0, "mean_absolute_difference_as_percent_of_the_mean_size": 8.9, "mean_absolute_difference_in_changes_between_members_as_percent_of_their_mean_size": 10.9}, "PBEsol against r²SCAN+rVV10": {"on_each_member's_sign": {"agree": 2, "disagree": 0}, "on_each_pair's_order": {"agree": 1, "disagree": 0}, "mean_difference": -75.1, "mean_absolute_difference_as_percent_of_the_mean_size": 14.5, "mean_absolute_difference_in_changes_between_members_as_percent_of_their_mean_size": 12.6}, "LDA against r²SCAN+rVV10": {"on_each_member's_sign": {"agree": 2, "disagree": 0}, "on_each_pair's_order": {"agree": 1, "disagree": 0}, "mean_difference": -40.4, "mean_absolute_difference_as_percent_of_the_mean_size": 7.8, "mean_absolute_difference_in_changes_between_members_as_percent_of_their_mean_size": 3.4}, "one-shot HSE06 against r²SCAN+rVV10": {"on_each_member's_sign": {"agree": 2, "disagree": 0}, "on_each_pair's_order": {"agree": 1, "disagree": 0}, "mean_difference": -62.4, "mean_absolute_difference_as_percent_of_the_mean_size": 12.1, "mean_absolute_difference_in_changes_between_members_as_percent_of_their_mean_size": 26.2}}}, {"quantity": "the film's gap, in eV", "methods_and_checks": ["Single points, in VASP unless another code is named, on r²SCAN+rVV10 structures that the learned potential PET-MAD searched, at 0 K with static nuclei. One-shot HSE06 is HSE06's energy and levels on r²SCAN+rVV10's orbitals, without self-consistency. The crystals' ionisation energies in HSE06, one-shot or self-consistent, against 9 from photoemission on oxides and GaN: 7% off on average (our mark is 10%), and 3 are too large in size; the changes between them are 71% off (mark 50%), and 24 of 27 go the right way. This missed our marks. A search with twice the effort, from another seed, found a lower form, by over 0.02 J/m², in 3 of 34 films with an ending or moved ions that keep their phase. The largest gain was 0.09 J/m², or 8% of their mean surface energy. The records give the forms so found, but a film with no such start may have missed as much. With hydrogen on the faces, the levels depend on which of several nearly tied arrangements is lowest. In 33 of our first 94 watered films with several forms, those within 0.1 eV of each other differed by over 0.5 eV in the vacuum's step, and by up to 1.9 eV, or 30% of an ionisation energy. One-shot gaps are wider than self-consistent ones by 10% in TiO2, 32% in CeO2, and within 5% of them in our other compounds that had both."], "members": [{"member": "n = 1", "note": "Its faces have over 11 μC/cm² of uncancelled charge. The bare film that its change counts from is only metastable, 0.27 J/m² over one that has left the phase, in r²SCAN+rVV10.", "r²SCAN+rVV10": 3.11, "one-shot HSE06": 4.16}, {"member": "n = 3", "note": "Its faces have over 11 μC/cm² of uncancelled charge. The bare film that its change counts from is only metastable, 0.27 J/m² over one that has left the phase, in r²SCAN+rVV10.", "r²SCAN+rVV10": 3.78, "one-shot HSE06": 4.79}], "agreement": {"margin": 0.05, "one-shot HSE06 against r²SCAN+rVV10": {"on_each_member's_sign": {"agree": 2, "disagree": 0}, "on_each_pair's_order": {"agree": 1, "disagree": 0}, "mean_difference": 1.03, "mean_absolute_difference_as_percent_of_the_mean_size": 29.9, "mean_absolute_difference_in_changes_between_members_as_percent_of_their_mean_size": 6.0}}}, {"quantity": "the energy of the change from the bare film, against free H2O at 0 K, in eV for each pair of charges", "methods_and_checks": ["Single points, in VASP unless another code is named, on r²SCAN+rVV10 structures that the learned potential PET-MAD searched, at 0 K with static nuclei. One-shot HSE06 is HSE06's energy and levels on r²SCAN+rVV10's orbitals, without self-consistency. It hasn't been checked against measurements. A search with twice the effort, from another seed, found a lower form, by over 0.02 J/m², in 3 of 34 films with an ending or moved ions that keep their phase. The largest gain was 0.09 J/m², or 8% of their mean surface energy. The records give the forms so found, but a film with no such start may have missed as much."], "members": [{"member": "n = 1", "note": "Its faces have over 11 μC/cm² of uncancelled charge. The bare film that its change counts from is only metastable, 0.27 J/m² over one that has left the phase, in r²SCAN+rVV10.", "r²SCAN+rVV10": -4.085, "r²SCAN": -3.889, "PBEsol": -3.637, "LDA": -3.936, "one-shot HSE06": -3.574}, {"member": "n = 3", "note": "Its faces have over 11 μC/cm² of uncancelled charge. The bare film that its change counts from is only metastable, 0.27 J/m² over one that has left the phase, in r²SCAN+rVV10.", "r²SCAN+rVV10": -2.917, "r²SCAN": -2.682, "PBEsol": -2.571, "LDA": -2.92, "one-shot HSE06": -2.339}], "agreement": {"margin": 0.03, "all methods": {"on_each_member's_sign": {"agree": 2, "disagree": 0}, "on_each_pair's_order": {"agree": 1, "disagree": 0}}, "r²SCAN against r²SCAN+rVV10": {"on_each_member's_sign": {"agree": 2, "disagree": 0}, "on_each_pair's_order": {"agree": 1, "disagree": 0}, "mean_difference": 0.216, "mean_absolute_difference_as_percent_of_the_mean_size": 6.2, "mean_absolute_difference_in_changes_between_members_as_percent_of_their_mean_size": 3.3}, "PBEsol against r²SCAN+rVV10": {"on_each_member's_sign": {"agree": 2, "disagree": 0}, "on_each_pair's_order": {"agree": 1, "disagree": 0}, "mean_difference": 0.397, "mean_absolute_difference_as_percent_of_the_mean_size": 11.3, "mean_absolute_difference_in_changes_between_members_as_percent_of_their_mean_size": 8.7}, "LDA against r²SCAN+rVV10": {"on_each_member's_sign": {"agree": 2, "disagree": 0}, "on_each_pair's_order": {"agree": 1, "disagree": 0}, "mean_difference": 0.073, "mean_absolute_difference_as_percent_of_the_mean_size": 2.2, "mean_absolute_difference_in_changes_between_members_as_percent_of_their_mean_size": 13.0}, "one-shot HSE06 against r²SCAN+rVV10": {"on_each_member's_sign": {"agree": 2, "disagree": 0}, "on_each_pair's_order": {"agree": 1, "disagree": 0}, "mean_difference": 0.544, "mean_absolute_difference_as_percent_of_the_mean_size": 15.6, "mean_absolute_difference_in_changes_between_members_as_percent_of_their_mean_size": 5.7}}}, {"quantity": "the vacuum's level beside the polarisation's negative face, over that beside its positive one, in eV", "methods_and_checks": ["Single points, in VASP unless another code is named, on r²SCAN+rVV10 structures that the learned potential PET-MAD searched, at 0 K with static nuclei. One-shot HSE06 is HSE06's energy and levels on r²SCAN+rVV10's orbitals, without self-consistency. It hasn't been checked against measurements. A search with twice the effort, from another seed, found a lower form, by over 0.02 J/m², in 3 of 34 films with an ending or moved ions that keep their phase. The largest gain was 0.09 J/m², or 8% of their mean surface energy. The records give the forms so found, but a film with no such start may have missed as much. With hydrogen on the faces, the levels depend on which of several nearly tied arrangements is lowest. In 33 of our first 94 watered films with several forms, those within 0.1 eV of each other differed by over 0.5 eV in the vacuum's step, and by up to 1.9 eV, or 30% of an ionisation energy."], "members": [{"member": "n = 1", "note": "Its faces have over 11 μC/cm² of uncancelled charge. The bare film that its change counts from is only metastable, 0.27 J/m² over one that has left the phase, in r²SCAN+rVV10.", "r²SCAN+rVV10": 0.93, "r²SCAN": 0.93, "PBEsol": 0.86, "LDA": 0.87}, {"member": "n = 3", "note": "Its faces have over 11 μC/cm² of uncancelled charge. The bare film that its change counts from is only metastable, 0.27 J/m² over one that has left the phase, in r²SCAN+rVV10.", "r²SCAN+rVV10": -0.83, "r²SCAN": -0.83, "PBEsol": -0.77, "LDA": -0.78}], "agreement": {"margin": 0.05, "all methods": {"on_each_member's_sign": {"agree": 2, "disagree": 0}, "on_each_pair's_order": {"agree": 1, "disagree": 0}}, "r²SCAN against r²SCAN+rVV10": {"on_each_member's_sign": {"agree": 2, "disagree": 0}, "on_each_pair's_order": {"agree": 1, "disagree": 0}, "mean_difference": 0.0, "mean_absolute_difference_as_percent_of_the_mean_size": 0.0, "mean_absolute_difference_in_changes_between_members_as_percent_of_their_mean_size": 0.0}, "PBEsol against r²SCAN+rVV10": {"on_each_member's_sign": {"agree": 2, "disagree": 0}, "on_each_pair's_order": {"agree": 1, "disagree": 0}, "mean_difference": -0.005, "mean_absolute_difference_as_percent_of_the_mean_size": 7.4, "mean_absolute_difference_in_changes_between_members_as_percent_of_their_mean_size": 7.4}, "LDA against r²SCAN+rVV10": {"on_each_member's_sign": {"agree": 2, "disagree": 0}, "on_each_pair's_order": {"agree": 1, "disagree": 0}, "mean_difference": -0.005, "mean_absolute_difference_as_percent_of_the_mean_size": 6.2, "mean_absolute_difference_in_changes_between_members_as_percent_of_their_mean_size": 6.2}}}, {"quantity": "the polar shift in the film's middle, as a percentage of the crystal's", "methods_and_checks": ["Single points, in VASP unless another code is named, on r²SCAN+rVV10 structures that the learned potential PET-MAD searched, at 0 K with static nuclei. One-shot HSE06 is HSE06's energy and levels on r²SCAN+rVV10's orbitals, without self-consistency. It hasn't been checked against measurements. A search with twice the effort, from another seed, found a lower form, by over 0.02 J/m², in 3 of 34 films with an ending or moved ions that keep their phase. The largest gain was 0.09 J/m², or 8% of their mean surface energy. The records give the forms so found, but a film with no such start may have missed as much. With hydrogen on the faces, the levels depend on which of several nearly tied arrangements is lowest. In 33 of our first 94 watered films with several forms, those within 0.1 eV of each other differed by over 0.5 eV in the vacuum's step, and by up to 1.9 eV, or 30% of an ionisation energy."], "members": [{"member": "n = 1", "note": "Its faces have over 11 μC/cm² of uncancelled charge. The bare film that its change counts from is only metastable, 0.27 J/m² over one that has left the phase, in r²SCAN+rVV10.", "r²SCAN+rVV10": 83.0}, {"member": "n = 3", "note": "Its faces have over 11 μC/cm² of uncancelled charge. The bare film that its change counts from is only metastable, 0.27 J/m² over one that has left the phase, in r²SCAN+rVV10.", "r²SCAN+rVV10": 137.0}]}]}